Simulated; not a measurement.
{"formula": "Si(CN2)2", "space_group": "Pn-3m", "property": "surface energy and band edges", "of": {"face": "(2 1 0)", "terminations": ["Si, with N at 0.43 Å, half a plane of C at 0.74 Å, N at 1.05 Å, N at 1.30 Å, Si at 1.49 Å and N at 1.92 Å beneath it as cut", "N, with half a plane of C at 0.93 Å, N at 1.48 Å and N at 1.86 Å beneath it as cut"]}, "method": {"name": "r²SCAN on a slab", "program": "dft"}, "notes": ["The cut isn't flat, but goes round some atoms.", "The cut breaks 4.1 Si–N (1.68 Å) bonds per nm², for the two new faces together.", "The slab's two sides differ, so its energy and stress are their means, and any pair of numbers is in the order of the terminations.", "The slab is bare and stoichiometric. A learned potential (PET-OMat) chose its cut.", "The remaining notes are on the crystal's structure and ground state.", "The gap in r²SCAN is typically 20 to 30% too narrow, by our tests."], "caution": "Some of these results are doubtful; see the notes after them.", "values": {"mean_surface_energy_J_per_m2": null, "ionisation_energy_eV": null, "electron_affinity_eV": null}, "structure": {"origin_choice": 2, "cell": {"a": 6.641}, "sites": [["Si", "2a", 0.25, 0.25, 0.25], ["C", "4b", 0, 0, 0], ["N", "8e", 0.1043, 0.1043, 0.1043]], "relaxed_in": "r²SCAN", "starting_structure": "a calculated one from the Materials Project", "slab": {"atoms": 84, "thickness_A": 17.8, "surface_cell": {"a": 6.64, "b": 14.85, "gamma": 90.0}}}, "ground_state": {"method": "r²SCAN", "program": "dft", "energy_above_hull_meV_per_atom": 222, "magnetic_order": "none"}, "notes_on_the_results": {"notes": ["As cut, the slab has an electric field inside, from a polar cut or from charge that passes between its sides, and it wasn't relaxed. Another termination of this face needn't have one. Such a field tilts a slab's levels, and makes its energy depend on its thickness. So its figures are unreliable, and none is given as a value."], "on_the_method": {"known_error": "None applies, since it gives no value."}}, "run_times": {"this_property": ["The learned potential PET-OMat, first guess at the structure, which DFT may not use (14 atoms): 10 s on 4 vCPUs (Intel Xeon).", "The learned potential PET-OMat, screening and relaxations of candidate slabs, 4 runs (at most 128 atoms): from 7.0 min (1 face) to 17 min (7 faces) on 16 vCPUs, summing to 41 min.", "r²SCAN relaxation in a fixed cell, 4 runs (cell with vacuum): from 2.9 min (42 atoms, 4 k-points, 18 steps) to 26 min (84 atoms, 16 k-points, 18 steps) on 16 vCPUs (AMD EPYC), summing to 41 min.", "r²SCAN single point, 8 runs: from 4 s (14 atoms, 4×4×4 k-mesh) to 51 s (14 atoms, 792 k-points) on 4 vCPUs (AMD EPYC), summing to 2.8 min.", "r²SCAN single point, 10 runs: from 16 s (28 atoms, 360 k-points) to 14 min (84 atoms, 36 k-points, cell with vacuum) on 16 vCPUs (AMD EPYC), summing to 34 min.", "r²SCAN single point with band energies (84 atoms, 36 k-points, bands at 8 k-points, cell with vacuum): 5.8 min on 16 vCPUs (AMD EPYC).", "r²SCAN single point with band energies, 2 runs (14 atoms, bands at 1 k-point): 4 s (3×3×3 k-mesh) and 4 s (32 k-points) on 4 vCPUs (AMD EPYC).", "HSE06 single point with band energies (14 atoms, 3×3×3 k-mesh, bands at 4 k-points): 28 s on 16 vCPUs (AMD EPYC).", "HSE06 single point (56 atoms, 9 k-points, cell with vacuum): 35 min on 16 vCPUs (AMD EPYC).", "Together these used 42 vCPU-hours.", "These runs were for 5 cuts of its faces together."]}}